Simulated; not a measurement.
{"formula": "Ba6P2NBr3", "space_group": "C2/m", "property": "orbital make-up of the electronic states", "method": {"name": "r²SCAN+rVV10, with Löwdin's projections of the states", "program": "our DFT code", "known_error": "In our tests on 61 crystals, our DFT code and VASP agreed within 0.05 eV on a centre and 1 point on a share nine times in ten, but another choice of orbitals often changes a share by 10 to 60% of itself, and typically moves a centre by 0.1 eV, or by 0.3 for an early metal's d and 0.7 for a metal's p."}, "notes": ["Our DFT code projects the states on free atoms' orbitals, made orthogonal by Löwdin's method, and our own script averages over energy, so counts and shares are approximate.", "A shell's centre is the mean energy of the middle 80% of its filled states, over all its element's atoms, and its marks are the means around their 10% and 90% points. Its count includes its share of the bonds, so a formally empty shell has one too.", "What a shell has below the lowest energy that is counted, as in the 2s bands of N, O and F, is left out, so its count can be short.", "Energies are from the valence-band top, and states are counted down to −12 eV, or −17 for Ba 5p. A shell may have gaps between its marks, so its centre is a mean and needn't be a level. Weight in a distant band can pull a mark far out, and the centre too.", "The shares of the highest filled and the lowest empty state are means over any states that are degenerate with them. Those within 0.3 eV can differ, since a flatter band nearby can outweigh that state.", "The rest of the states lies in shells that aren't named, such as most elements' outer s, or in no orbital, as between the atoms. Most metals' empty p shells aren't projected on, so their neighbours' counts and shares take in part of that weight.", "The empty d shell of Ba is projected on for the shares, and not for the counts.", "The d shell of Ba is wide enough to take in part of the neighbours' states, so its weight in the filled states can be too high.", "These states are calculated without spin–orbit coupling, which would split Ba 5p and Br 4p.", "The remaining notes are on the crystal's structure and ground state.", "The gap in r²SCAN+rVV10 is typically 20 to 30% too narrow, by our tests."], "values": {"filled_shells": {"Ba 5p": {"electrons_per_atom": 6.0, "centre_eV": -12.69, "lower_mark_eV": -13.2, "upper_mark_eV": -12.2}, "P 3p": {"electrons_per_atom": 4.9, "centre_eV": -0.37, "lower_mark_eV": -0.8, "upper_mark_eV": -0.1}, "N 2p": {"electrons_per_atom": 4.8, "centre_eV": -0.24, "lower_mark_eV": -0.6, "upper_mark_eV": 0.0}, "Br 4p": {"electrons_per_atom": 5.7, "centre_eV": -4.07, "lower_mark_eV": -4.4, "upper_mark_eV": -3.7}}, "shares_within_0.3_eV_of_the_valence_band_top_percent": {"P 3p": 40, "N 2p": 31, "Ba 5d": 23, "Br 4p": 1, "the rest": 6}, "shares_within_0.3_eV_of_the_conduction_band_bottom_percent": {"Ba 5d": 94, "P 3p": 1, "Br 4p": 1, "the rest": 4}, "shares_of_the_highest_filled_state_percent": {"N 2p": 42, "P 3p": 35, "Ba 5d": 15, "Br 4p": 2, "the rest": 6}, "shares_of_the_lowest_empty_state_percent": {"Ba 5d": 96, "the rest": 3}}, "structure": {"cell": {"a": 7.765, "b": 13.457, "c": 8.258, "beta": 108.42}, "sites": [["Ba", "4i", 0.2348, 0, 0.7975], ["Ba", "8j", 0.2204, 0.1523, 0.2037], ["P", "4g", 0, 0.3337, 0], ["N", "2a", 0, 0, 0], ["Br", "2d", 0, 0.5, 0.5], ["Br", "4h", 0, 0.1719, 0.5]], "relaxed_in": "r²SCAN+rVV10", "starting_structure": "a calculated one from the Alexandria database"}, "ground_state": {"method": "r²SCAN+rVV10", "program": "our DFT code", "energy_above_hull_meV_per_atom": 25, "magnetic_order": "none"}, "notes_on_the_results": {"notes": ["The highest energy at which Ba 5p holds most of the states is −12.37 eV, and the next band begins 1.90 eV above that."]}, "run_times": {"this_property": ["Our DFT code, r²SCAN+rVV10 single point with density of states, 2 runs (12 atoms, 4×4×4 k-mesh, 567-point k-mesh for the density of states): 45 to 62 s each on 16 vCPUs (Intel Xeon).", "Of these, the runs added for the analysis of the shells (methods run: r²SCAN+rVV10) used 17 vCPU-minutes.", "Of these, the runs added for the analysis of the band edges (methods run: r²SCAN+rVV10) used 12 vCPU-minutes.", "A calculation may also rest on runs that weren't added for it."]}}